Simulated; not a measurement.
{"formula": "CsAuBr3", "space_group": "I4/mmm", "property": "the gap's shift by zero-point motion and by warming, and its slope", "method": {"name": "the gap with temperature, starting from the crystal as relaxed in r²SCAN+rVV10", "program": "VASP 6.6.1; our DFT code; the learned potential PET-OMAD", "settings": {"functional": "r2SCAN"}, "run_in": "r²SCAN", "in_general": "Second-order perturbation theory (Allen, Heine and Cardona, non-adiabatic) shifts the ground state's band edges by PBEsol's or r²SCAN's harmonic phonons, corrected for long polar waves. Thermal expansion comes from a learned potential, which relaxes the crystal itself, and its effect from the ground state's method. Anharmonicity, spin–orbit coupling and excitons are omitted. PBE's zero-point shifts mostly lie within 25% of measured ones (Miglio and others, 2020), and slopes are usually too gentle. A run that names no functional takes r²SCAN where the tool allows that for the crystal, and otherwise PBEsol. In our tests on 15 crystals, r²SCAN's zero-point shifts were 40% over measured ones at the median. PBEsol's shifts are ABINIT's or Quantum ESPRESSO 7.5's, with our own pseudopotentials. r²SCAN's are VASP's, from displaced supercells. Our scripts join the sums and work out α, the expansion, supercells' force constants and, outside ABINIT, the longest waves."}, "structure": {"cell": {"a": 7.677, "c": 11.26}, "sites": [["Cs", "4d", 0, 0.5, 0.25], ["Au", "2a", 0, 0, 0], ["Au", "2b", 0, 0, 0.5], ["Br", "4e", 0, 0, 0.2174], ["Br", "8h", 0.2704, 0.2704, 0]], "relaxed_in": "r²SCAN+rVV10", "starting_structure": "a calculated one from the Materials Project"}, "values": {"zero-point_shift_of_the_gap_with_r²SCAN's_phonons_in_meV": null, "shift_of_the_gap_at_300_K_from_the_static_crystal's_with_r²SCAN's_phonons_in_meV": null, "change_of_the_gap_with_temperature_near_300_K_with_r²SCAN's_phonons_in_meV/K": null, "change_of_the_gap_with_temperature_near_300_K_at_a_fixed_lattice_with_r²SCAN's_phonons_in_meV/K": -0.382, "zero-point_shift_of_the_gap_at_a_fixed_lattice_with_r²SCAN's_phonons_in_meV": -48, "shift_of_the_gap_at_300_K_at_a_fixed_lattice_with_r²SCAN's_phonons_in_meV": -140, "band_gap_at_300_K_with_r²SCAN's_phonons_in_eV": null, "Fröhlich_coupling_α_of_the_more_strongly_coupled_carrier_with_r²SCAN's_phonons": 0.6}, "notes_on_the_results": {"notes": ["The gap with temperature, by the non-adiabatic theory of Allen, Heine and Cardona in VASP, with r²SCAN's electrons and harmonic phonons in the ground state's own cell. Between the ground state's band edges this calculation has a gap of 0.42 eV.", "At a fixed lattice, zero-point motion moves the valence edge (at a point near k = (0.4, 0, 0)) by +20 meV and the conduction edge (at a point near k = (0.49, 0, 0.08)) by −28, and so the gap by −48. At 300 K these are +50, −90 and −140 meV.", "For comparison, the long-range field of polar phonons alone would bind a hole by 5 meV (α = 0.57, with ⟨√m⟩² = 0.21 electron masses), and an electron by 5 meV (α = 0.65, with ⟨√m⟩² = 0.21 electron masses). That is Fröhlich's αħω, with ε∞ = 12.5, ε₀ = 16.6 and a mean polar phonon of 8 meV. The Born charges and ε∞ are by perturbation theory in our DFT code, with r²SCAN.", "The phonons' mean energy is 11 meV. The atoms' root mean square displacements along one axis at 0 and 300 K are, in pm: Br 5.6 and 16.7; Cs 5.6 and 18.7; Au 3.8 and 12.4.", "The thermal expansion is left out, since in the learned potential PET-OMAD, which relaxes the structure in place of DFT, some modes change so steeply with strain that the approximation fails by 300 K, as it does near a soft mode or in a very anharmonic crystal. Taken at face value it gives a mean linear coefficient of 56.1 × 10⁻⁶/K.", "Without the expansion there are no totals. At a fixed lattice, the gap changes by −0.382 meV/K near 300 K.", "The phonons were calculated in one supercell, of 80 atoms and with one wave vector for its electrons, and interpolated to a mesh of 10×10×10, with a correction for longer polar waves. Halving that mesh moves the shifts at 0 and 300 K by 33 and 44 meV, and the slope by 0.04 meV/K, so they are rough. The conduction edge's shift was taken 0.09 Å⁻¹ from it, at the nearest point that the sums' meshes hold, which makes it less sure. The gap is narrower than any on which the supercell's one wave vector has been tested, so that may screen the vibrations wrongly. Cs moves so far that anharmonicity, which is left out, probably matters at 300 K. Spin–orbit coupling is left out, which with Au can change an edge and its shift."]}, "run_times": {"this_calculation": ["Our DFT code, r²SCAN single point (10 atoms, 5×5×5 k-mesh): 7 s on 4 vCPUs (AMD EPYC).", "Our DFT code, r²SCAN DFPT permittivity and Born charges with their ground state (10 atoms, 5×5×5 k-mesh, 14×14×14 k-mesh for the density and further k-points of its own for the field's response): 69 s on 16 vCPUs (AMD EPYC).", "The learned potential PET-OMAD, relaxation, and quasi-harmonic phonons in supercells (10-atom unit cell): 54 s on 4 vCPUs (AMD EPYC).", "Our DFT code, r²SCAN+rVV10 single point with band energies (10 atoms, 75 k-points, bands at 1 k-point): 7 s on 4 vCPUs (AMD EPYC)."]}}